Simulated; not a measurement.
{"kind": "a ferroelectric domain wall's energy and its barrier to moving", "material": "BN", "phase": "wurtzite (P6₃mc), whose non-polar parent has flat hexagonal layers. That phase is assumed, and needn't be the stable one, nor switch in practice", "condition": "a bulk crystal strained across its polar axis, by +4% in both directions, with c relaxed, as in a film", "wall": "180° wall on (10-10), the zigzag inversion boundary IDB*", "method": "Plane-wave PAW DFT at 0 K, with no applied field and no zero-point energy, in our DFT code, whose builds are named with the runs below. The main method is r²SCAN+rVV10, on whose forces the structures were relaxed. The periodic cell has 36 sites and two walls, and is 21 Å long. Its first two vectors are the single domain's, and its third was free, under that domain's own stress, so that the energies are enthalpies. The two domains were joined at a plane and relaxed, from 3 starts. The learned potential PET-MAD then relaxed 15 shaken or shifted copies of one wall, and found no other low form that passed our tests. The step is a climbing elastic band of 7 images, on which one wall moves by 2.29 Å to its next like place, everywhere at once. PET-MAD relaxed 4 starting paths, and DFT 2 of them, with steps that the potential proposed. All that was done again in r²SCAN and PBEsol, each from its own relaxed crystal. The values in LDA and HSE06 are single points on the main method's structures, stretched to each one's own lattice, which tend to agree better than separate relaxations would. Our DFT code's energies are on a 5×7×1 k-mesh through Γ, where the relaxations had it shifted, at a cutoff of 540 eV (510 in HSE06). Its search for lower electronic states was on for each of those points, which were closed shells, without spin. A real wall moves far more easily, by small nuclei and with the help of heat.", "numerical_checks": "In a few early wurtzites and PbTiO₃, VASP's wall energies and barriers on the same structures lay within 3% of these. In 19 walls a search three times as wide changed no energy by over 0.1%, and lowered no barrier by over 3.4 mJ/m² (7%). In short cells of 17 wurtzites and PbTiO₃ the RPA's wall energies lay 3 to 14% over r²SCAN's, and its barriers within 9%. In AgI, CuI and CuBr its energies were 25 to 290% higher, and its barriers up to 41%. In nine fluorites its energies lay within 3%, but for the Pbca wall's, which were about 10 mJ/m² (35 to 71%) lower, and its barriers were up to 54% higher. In longer cells GaN's values moved by under 1%, and the energy and barrier of PbTiO₃'s 90° wall by 1.5 and 11%.", "series": ["The 180° wall on (10-10), the zigzag inversion boundary IDB*, in bulk BN that is strained across its polar axis, changing the biaxial strain"], "lab_check": "No measured barrier or binding energy was found, nor any directly measured wall energy, so those are unchecked. The main method met five of six marks on walls' structure and gap, which were set beforehand. At GaN's (10-10) wall one domain's Ga layers lie 7.5 pm along c from the other's N layers, against a measured 8 ± 1 (7% less), and the wall expands by 4.7 pm, against 0 ± 4, which is the miss (1.7% of the planes' spacing; Labat et al., doi:10.1021/acsnano.5b03857). That plane is lower than (11-20), as is seen. The gap there is unchanged within 0.4%, where luminescence suggests a fall of 0.55% (arXiv:1607.04036). That met its mark only barely, so small changes of a gap shouldn't be trusted. In GaN with 31% Sc, the steps between facing columns are 2% larger for the metals, and 15% smaller for N, than those imaged in a film that its authors modelled at that share (arXiv:2312.08645).", "doubts": ["Some of these results are doubtful; see the notes after them."], "wall_energy_mJ_per_m2": {"r²SCAN+rVV10": 697.3, "r²SCAN": 677.2, "PBEsol": 680.6, "LDA": 723.3, "HSE06": 682.9}, "barrier_to_one_step_mJ_per_m2": {"r²SCAN+rVV10": 1561.4, "r²SCAN": 1563.5, "PBEsol": 1494.2, "LDA": 1554.4, "HSE06": 1622.8}, "frame": "The wall lies in the xy plane, with the domain A above it and B below, and a step moves it upwards, so that B grows. From the non-polar parent, A's cations are shifted against its anions towards +x, and B's towards −x, and at a 90° wall both towards +z as well. A row is a line of atoms along x.", "in_r²SCAN+rVV10": {"single_domain": {"lattice_Å": {"a": 2.644, "c": 4.187}, "tensile_stress_GPa": {"a": 36.7, "c": 0.0}, "change_of_polarisation_as_the_wall_passes_by_Berry_phases_µC_per_cm2": 403.4}, "expansion_across_the_wall_pm": 5, "offset_of_A's_cation_lattice_from_B's_along_x_and_y_pm": [66, 0], "rows_across_the_wall": {"columns": "element, height above the wall (Å), shift along x (Å) from the middle of its three anions in the basal plane and the two along c", "rows": ["B -3.8 -0.525", "B -3.1 -0.529", "B -1.5 -0.532", "B -0.8 -0.453", "B 0.8 0.453", "B 1.5 0.531", "B 3.1 0.529", "B 3.8 0.525", "B 5.3 0.526"]}, "bonds_and_charges": {"about": "An ion's neighbours are the counter-ions within 1.27 times the mean of its three shortest bonds.", "in_a_domain": {"B": {"ions_by_number_of_neighbours": {"4": 2}, "shortest_mean_longest_bond_Å": [1.567, 1.603, 1.615], "least_and_most_Bader_charge": [2.23, 2.23]}, "N": {"least_and_most_Bader_charge": [-2.23, -2.23]}}, "within_2.9_Å_of_the_wall": {"B": {"ions_by_number_of_neighbours": {"4": 4}, "shortest_mean_longest_bond_Å": [1.56, 1.597, 1.64], "least_and_most_Bader_charge": [2.24, 2.25]}, "N": {"least_and_most_Bader_charge": [-2.25, -2.24]}}, "the_same_at_the_top_of_the_step": {"B": {"ions_by_number_of_neighbours": {"3": 1, "4": 4}, "shortest_mean_longest_bond_Å": [1.551, 1.587, 1.621], "least_and_most_Bader_charge": [2.23, 2.26]}, "N": {"least_and_most_Bader_charge": [-2.32, -2.17]}}}, "step": {"wall's_area_in_the_cell_Å2": 11.1, "images'_energies_meV": [0, 2, 112, 636, 1079, 691, 1079, 423, 0], "share_of_the_step's_dipole_by_formal_charges": [0.0, 0.0, 0.04, 0.15, 0.3, 0.5, 0.7, 0.89, 1.0], "furthest_move": "B, by 0.65 Å", "order": "The cell's 2 moving rows go one after another."}}, "in_r²SCAN": {"lattice_Å": {"a": 2.646, "c": 4.19}, "tensile_stress_GPa": {"a": 36.5, "c": 0.0}, "change_of_polarisation_as_the_wall_passes_by_Berry_phases_µC_per_cm2": 402.9}, "in_PBEsol": {"lattice_Å": {"a": 2.643, "c": 4.184}, "tensile_stress_GPa": {"a": 35.9, "c": 0.0}, "change_of_polarisation_as_the_wall_passes_by_Berry_phases_µC_per_cm2": 401.8}, "band_edges": {"about": "On the k-mesh, with the potentials lined up in the middles of the domains.", "r²SCAN+rVV10": {"gap_of_a_single_domain_eV": 6.05, "gap_of_the_cell_with_walls_eV": 5.933, "shifts_of_its_valence_and_conduction_edges_eV": [0.01, -0.1]}, "HSE06": {"gap_of_a_single_domain_eV": 6.883, "gap_of_the_cell_with_walls_eV": 6.769, "shifts_of_its_valence_and_conduction_edges_eV": [0.02, -0.1]}}, "structure_in_r²SCAN+rVV10": {"about": "The atoms within 5.5 Å of the plane where the domains were joined, in Å.", "cell": [[4.187, 0.0, 0.0], [0.0, 2.644, 0.0], [0.0, 1.322, 20.698]], "atoms": ["B 1.754 1.322 -5.361", "N 0.186 1.322 -5.362", "B -0.339 1.322 -3.831", "N 2.280 1.322 -3.830", "B 1.752 0.000 -3.073", "N 0.186 0.000 -3.071", "B -0.341 0.000 -1.529", "N 2.286 0.000 -1.535", "B 1.752 1.322 -0.813", "N 0.190 1.322 -0.809", "B 0.324 1.322 0.825", "N 1.886 1.322 0.821", "B 2.417 2.644 1.542", "N -0.211 2.644 1.547", "B 0.324 2.644 3.085", "N 1.889 2.644 3.083", "B 2.414 1.322 3.843", "N -0.205 1.322 3.843", "B 0.322 1.322 5.372", "N 1.889 1.322 5.373"]}, "notes_on_the_results": {"doubts": ["In PBEsol: The band didn't fully converge, and the largest force at its top is 0.03 eV/Å."]}, "run_times": ["r²SCAN+rVV10 relaxation of the unit cell in our DFT code, with starts or steps proposed by the learned potential PET-MAD, and its Berry phases, 2 runs (4 atoms): 34 to 35 s each on 8 vCPUs (AMD EPYC).", "r²SCAN+rVV10 relaxations and elastic bands of a clean wall in our DFT code, with starts or steps proposed by the learned potential PET-MAD (36 atoms): 765 s on 16 vCPUs (AMD EPYC).", "r²SCAN+rVV10 single points in our DFT code, with a search for lower electronic states (36 atoms): 25 s on 16 vCPUs (AMD EPYC).", "LDA relaxation of the unit cell in our DFT code, with starts or steps proposed by the learned potential PET-MAD, and its Berry phases, 2 runs (4 atoms): 23 to 26 s each on 8 vCPUs (AMD EPYC).", "LDA single points in our DFT code, with a search for lower electronic states (36 atoms): 17 s on 16 vCPUs (AMD EPYC).", "HSE06 relaxation of the unit cell in our DFT code, with starts or steps proposed by the learned potential PET-MAD, 2 runs (4 atoms): 23 to 50 s each on 8 vCPUs (AMD EPYC).", "HSE06 single points in our DFT code, with a search for lower electronic states (36 atoms): 14 s on one H200.", "r²SCAN relaxation of the unit cell in our DFT code, with starts or steps proposed by the learned potential PET-MAD, and its Berry phases, 2 runs (4 atoms): 27 to 46 s each on 8 vCPUs (AMD EPYC).", "r²SCAN relaxations and elastic bands of a clean wall in our DFT code, with starts or steps proposed by the learned potential PET-MAD (36 atoms): 520 s on 16 vCPUs (AMD EPYC).", "r²SCAN single points in our DFT code, with a search for lower electronic states (36 atoms): 11 s on 16 vCPUs (AMD EPYC).", "PBEsol relaxation of the unit cell in our DFT code, with starts or steps proposed by the learned potential PET-MAD, and its Berry phases, 2 runs (4 atoms): 21 to 25 s each on 8 vCPUs (AMD EPYC).", "PBEsol relaxations and elastic bands of a clean wall in our DFT code, with starts or steps proposed by the learned potential PET-MAD (36 atoms): 309 s on 16 vCPUs (AMD EPYC).", "PBEsol single points in our DFT code, with a search for lower electronic states (36 atoms): 23 s on 16 vCPUs (Intel Xeon)."]}